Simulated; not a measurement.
{"formula": "Ge", "space_group": "Fd-3m", "property": "point defect", "of": {"defect": "P on Ge's site"}, "method": {"name": "r²SCAN supercell at one k-point, searched from several starting structures in PBEsol, corrected for its size, and set against HSE06's band edges", "program": "VASP 6.6.1, with our DFT code for the band edges and the permittivity, and pydefect 0.10.1 for the correction", "known_error": "Twenty donors' levels were 0.15 eV from measured ones on average, but the seven deeper than 0.1 eV were 0.4 off and the worst 1.4; formation energies were 0.5 eV off for Schottky and Frenkel pairs, nearly all in halides, and a like calculation of neutral oxygen vacancies was 0.8 eV off. This method failed a later check on impurities in Ge, which was that check's only host with a gap under 1 eV. It missed 7 of 21 measured levels, and we allowed at most a fifth. With each missed one put at a band edge, it was off by 24% of the gap on average, and a guess of mid-gap by 23%. That leaves out 9 more, which it hadn't settled or hadn't been run for."}, "notes": ["Charges from +1 to −1 were calculated, in a supercell of 54 atoms whose images lie 12.0 Å apart. There, at one mean-value k-point, away from Γ, VASP relaxed nine defect structures with PBEsol, and then, with r²SCAN, the best at each charge that the defect held. A relaxation stops, often at its first step in the second functional, once it is predicted to gain under 4 meV more in the first or 8 meV in the second, and that gain is counted. One that runs out of steps may have up to 50 meV left. The size correction (after Kumagai and Oba) uses a static permittivity of 17.5. Across a direct gap of only 0.37 eV that permittivity may be too large, and so the correction too small."], "caution": "Some of these results are doubtful; see the notes after them.", "structure": {"origin_choice": 2, "cell": {"a": 5.673}, "sites": [["Ge", "8a", 0.125, 0.125, 0.125]], "relaxed_in": "r²SCAN", "starting_structure": "a measured one from the Crystallography Open Database"}, "values": {"host_band_gap_eV": 0.77, "stable_charges": [1, 0], "transition_levels": [{"charges": "+1/0", "above_valence_band_eV": 0.74, "below_conduction_band_eV": 0.02}], "formation_energy_with_fermi_level_at_valence_band_top_eV": {"+1": 0.2, "0": 0.94, "-1": 2.18}, "formation_energy_with_fermi_level_in_mid_gap_eV": 0.58, "growth_for_these_energies": {"favours_the_defect": "most", "chemical_potentials_from_elements_at_0_K_eV": {"P": -0.05, "Ge": 0.0}, "in_equilibrium_with": ["solid GeP from the Materials Project"]}, "unpaired_electrons": {"+1": 0, "0": 1}}, "measured": ["Measured on Ge (Fd-3m): defect level below the conduction band 12.76 meV (for P, donor).", "Measured on Ge (diamond, Fd-3m): defect level below the conduction band 0.012 eV (for P, donor).", "Measured on Ge (Fd-3m): defect level below the conduction band 0.012 eV (for P, shallow donor).", "Measured on Ge (Fd-3m): defect level below the conduction band 0.0126 eV (for P, donor)."], "ground_state": {"method": "r²SCAN", "program": "our DFT code", "energy_above_hull_meV_per_atom": 0, "magnetic_order": "none"}, "notes_on_the_results": {"notes": ["Aligned by the mean electrostatic potential, HSE06's valence-band top lies 0.12 eV below r²SCAN's, and its conduction-band bottom 0.24 eV above r²SCAN's, whose gap is 0.41 eV with the supercell's settings. Unless it is said below, a deep level stays put while those edges move, so its depth changes by that edge's shift.", "With r²SCAN, VASP also ran the states that are stable or nearly so in a larger supercell, of 128 atoms whose images lie 16.0 Å apart, but at a charge of 0, a carrier that was held in the first cell didn't stay localised there. So they all keep the first cell's energies, of which that state's is less sure than usual.", "No negative state was found to be stable in the gap (though the crossing (0/−1) lies only 0.48 eV inside the conduction band).", "At a charge of +1, it has 4 Ge at 2.44 Å, where Ge had 4 Ge at 2.46 Å. At a charge of 0, with one unpaired electron and 60% of the atoms' spin on one P and four Ge, it has 4 Ge at 2.42 Å, where Ge had 4 Ge at 2.46 Å.", "At a charge of −1 it or the atoms near it can rearrange, but the best such structure that was found misses being stable by 0.48 eV where it comes nearest: it has 4 Ge at 2.36 to 2.85 Å, where Ge had 4 Ge at 2.46 Å, and lies 0.8 Å off the site.", "These energies put the crystal 1 meV per atom above its competing phases of other formulas, which is within the functional's error, so it is taken as level with them, which narrows the chemical potentials' range or fixes them.", "The level (+1/0) lies inside r²SCAN's own conduction band, and would leave the gap if it moved with that edge to HSE06's. Only the nearest neighbours are listed, so longer bonds may be left out.", "The remaining notes are on the crystal's structure and ground state.", "In r²SCAN, a gap as narrow as this crystal's is often half the real one, or less."]}, "run_times": {"this_property": ["Our DFT code, r²SCAN single point (2 atoms, 6×6×6 k-mesh): 4 s on 4 vCPUs (Intel Xeon).", "Our DFT code, HSE06 single point with band energies (2 atoms, 7×7×7 k-mesh, bands at 3 k-points): 10 s on 16 vCPUs (AMD EPYC).", "Our DFT code, r²SCAN single point with band energies (2 atoms, 7×7×7 k-mesh, bands at 4 k-points): 5 s on 4 vCPUs (Intel Xeon).", "Our DFT code, r²SCAN DFPT Γ-point phonons, permittivity and Born charges with their ground state (2 atoms, 9×9×9 k-mesh, 9×9×9 k-mesh for the density and further k-points of its own for the field's response): 20 s on 4 vCPUs (Intel Xeon).", "pydefect, finite-size charge corrections, 9 runs: 2 s each on 4 vCPUs (AMD EPYC), summing to 18 s.", "Its runs, timed or not, include those on the perfect crystal, and any on an element, but not those behind its hull of competing phases."]}}